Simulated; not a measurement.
{"formula": "Ca2Sr2IrO6", "space_group": "R-3c", "property": "random alloy", "of": {"alloy": "(Ca1-xSrx)4IrO6", "x": 0.5}, "method": {"name": "r²SCAN on a special quasirandom cell of 44 atoms, at 0 K and without the entropy of mixing; the gap is HSE06's without spin–orbit coupling, from that cell's highest filled level to its lowest empty one", "program": "The DFT code, and icet 4.0 for the arrangement", "known_error": "In our one test on a magnet of a 4d or 5d metal HSE06's gap was about 2 eV wider than the measured one, and in 44 magnetic insulators of 3d metals it missed by 0.7 eV on average."}, "notes": ["The gap is that of one small arrangement, whose outermost levels may lie on a few atoms, so it can differ in a larger cell.", "Without a U, r²SCAN's gap in a compound with moments on an open d shell can be several times too narrow, or missing.", "HSE06 can hold up the moments of an open d shell, and open a false gap in a compound that is really a metal, or make a real gap far too wide.", "r²SCAN can choose the wrong magnetic order for an end member, or give one to a crystal that really has none.", "Spin–orbit coupling is left out, though it is strong on Ir, and can change or remove the moments, and with them the order and any gap.", "The distances are means over each shared site's 6 or 8 nearest atoms.", "Ca is spread evenly over 2 kinds of site, though real atoms may prefer one.", "The formation energy is relative to fcc Sr (ferromagnetic in r²SCAN, unlike the real metal; the moments lower that metal by about 8 meV per Sr atom), fcc Ca, fcc Ir and O₂ molecules."], "values": {"band_gap_eV": 1.37, "mixing_energy_meV_per_atom": 17.0, "interaction_parameter_eV_per_shared_site": 0.187, "formation_energy_eV_per_atom": -2.532, "net_spin_moment_μB_per_atom": 0.09, "mean_sizes_of_spin_moments_in_atomic_spheres_μB": {"Ir": 0.46, "O": 0.05}, "density_g_per_cm3": 5.95, "volume_Å3_per_atom": 13.79, "volume_above_vegards_law_percent": 0.4, "mean_nearest_neighbour_distances_Å": {"Ca–O": 2.52, "Sr–O": 2.58}}, "structure": {"cell": {"a": 9.552, "c": 11.519}, "sites": [[{"Ca": 0.5, "Sr": 0.5}, "6a", 0, 0, 0.25], [{"Ca": 0.5, "Sr": 0.5}, "18e", 0.3638, 0, 0.25], ["Ir", "6b", 0, 0, 0], ["O", "36f", 0.0304, 0.1883, 0.3983]], "relaxed_in": "r²SCAN", "starting_structure": "one between the relaxed Ca4IrO6 and Sr4IrO6, both begun in the structure of Ca4IrO6, which is a measured one from the Crystallography Open Database"}, "ground_state": {"method": "r²SCAN", "program": "dft", "energy_above_hull_meV_per_atom": 61}, "notes_on_the_results": {"notes": ["Among measured and predicted phases the hull is of Sr3CaIrO6 (R-3c), Sr2CaIrO6 (P2_1/c), CaO (Fm-3m) and Ir, and lies 44 meV per atom below the end members in this structure, from which the mixing energy is taken.", "The cell's spins were started in the ferromagnetic order that was found for Ca4IrO6, but any on Sr as they lie in Sr4IrO6. No other start was tried, so a lower state may exist, and a real alloy's spins may be disordered. The mixing energy is taken from each end member's own lowest state, which for Sr4IrO6 is ferromagnetic.", "The structure is the supercell's average, in Ca4IrO6's symmetry, and the atoms lie up to 0.15 Å from its sites. A learned potential took the relaxation's first steps, and DFT finished it.", "Another structure of this formula, one from the Materials Project in space group C2, lies 40 meV per atom below the crystal. That structure has a formation energy of −2.572 eV per atom and 13.8 Å³ per atom, and is listed with 22 atoms in its primitive cell. On its own mesh of k-points, that structure's gap is zero in r²SCAN (a full calculation may find another magnetic order, and a gap that differs by about 1 eV)."]}, "run_times": {"this_property": ["r²SCAN single point, 3 runs (22 atoms): from 9 s (108 k-points, light settings) to 14 s (80 k-points, spin-polarised, light settings) on 4 vCPUs (AMD EPYC), summing to 35 s.", "r²SCAN single point, 23 runs (spin-polarised): from 8 s (22 atoms, 108 k-points, light settings) to 2.8 min (44 atoms, 216 k-points) on 16 vCPUs (AMD EPYC), summing to 13 min.", "r²SCAN relaxation, 6 runs (spin-polarised): from 18 s (22 atoms, 128 k-points, 5 steps) to 2.1 min (44 atoms, 72 k-points, 7 steps) on 16 vCPUs (AMD EPYC), summing to 6.3 min.", "r²SCAN single point with band energies, 4 runs (22 atoms, 320 k-points, spin-polarised): from 33 s (bands at 10 k-points) to 56 s (bands at 218 k-points) on 16 vCPUs (AMD EPYC), summing to 2.9 min.", "r²SCAN single point with density of states (22 atoms, 100 k-points, 800-point k-mesh for the density of states, spin-polarised): 75 s on 16 vCPUs (AMD EPYC).", "r²SCAN+SOC single point with density of states (22 atoms, 100 k-points, 800-point k-mesh for the density of states): 11 min on 16 vCPUs (AMD EPYC).", "r²SCAN+SOC single point with band energies, 2 runs (22 atoms, 100 k-points): 3.4 min (bands at 15 k-points) and 6.8 min (with a search for the band edges over many further k-points) on 16 vCPUs (AMD EPYC).", "The learned potential PET-MAD, first guess at the structure, which DFT may not use (22 atoms): 15 s on 4 vCPUs (Intel Xeon).", "r²SCAN single point, 3 runs (22 atoms): from 17 s (108 k-points, light settings) to 25 s (32 k-points, spin-polarised) on 4 vCPUs (Intel Xeon), summing to 64 s.", "r²SCAN single point, 26 runs (spin-polarised): from 9 s (22 atoms, 108 k-points, light settings) to 11 min (44 atoms, 180 k-points) on 16 vCPUs (Intel Xeon), summing to 32 min.", "r²SCAN relaxation, 8 runs (spin-polarised): from 20 s (22 atoms, 128 k-points, 4 steps) to 9.4 min (44 atoms, 4×4×4 k-mesh, 5 steps) on 16 vCPUs (Intel Xeon), summing to 25 min.", "r²SCAN single point with band energies, 6 runs (spin-polarised): from 31 s (22 atoms, 128 k-points, bands at 22 k-points) to 16 min (44 atoms, 180 k-points, bands at 39 k-points) on 16 vCPUs (Intel Xeon), summing to 41 min.", "The learned potential PET-OMat, relaxations of the shaken end members, with the choice of their supercell (44 atoms): 38 s on 4 vCPUs (AMD EPYC).", "icet and the learned potential PET-OMat, search for a special quasirandom structure, and its relaxation to start DFT from (44 atoms): 44 s on 4 vCPUs (AMD EPYC).", "HSE06 single point with band energies (44 atoms, 12 k-points, bands at 4 k-points, spin-polarised): 1.9 min on 32 vCPUs (AMD EPYC).", "Together these used 39 vCPU-hours.", "Of these, the runs added for a random alloy's supercell (methods run: r²SCAN, a learned potential, HSE06) used 33 vCPU-hours.", "A calculation may also rest on runs that weren't added for it.", "Its runs, timed or not, include those on its pure end members."]}}